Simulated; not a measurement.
{"formula": "Nb2InC", "space_group": "P6_3/mmc", "property": "surface energy and work function", "of": {"face": "(0 0 0 1)", "terminations": ["Nb, with C at 1.19 Å beneath it as cut", "In, with Nb at 2.42 Å beneath it as cut"]}, "method": {"name": "r²SCAN on a slab", "program": "dft", "known_error": "In our r²SCAN tests, work functions were 0.2 eV too low on average and up to 0.7 (37 faces of 16 crystals), and five elements' mean surface energies within 21% of measurement; compounds' are untested."}, "notes": ["The surface stress is rough: in our test on one face of a metal, it went from 0.8 to 1.9 N/m with the mesh and the thickness.", "The cut breaks 34.3 Nb–In (3.04 Å) bonds per nm², for the two new faces together.", "The slab's two sides differ, so its energy and stress are their means, and any pair of numbers is in the order of the terminations.", "The slab is bare and stoichiometric. A learned potential (PET-OMat) chose its cut and starting positions, from which r²SCAN relaxed it, with its middle held. A reconstruction may have been missed, and no other thickness was tried."], "values": {"mean_surface_energy_J_per_m2": 1.91, "work_function_eV": [4.69, 4.08], "mean_tensile_surface_stress_averaged_over_directions_N_per_m": 1.4, "outer_atoms_move_out_from_slab_middle_A": [{"Nb": -0.04}, {"In": 0.04}]}, "structure": {"cell": {"a": 3.179, "c": 14.454}, "sites": [["Nb", "4f", "1/3", "2/3", 0.5826], ["In", "2c", "1/3", "2/3", 0.25], ["C", "2a", 0, 0, 0]], "relaxed_in": "r²SCAN", "starting_structure": "a calculated one from the Materials Project", "slab": {"atoms": 8, "thickness_A": 14.5, "surface_cell": {"a": 3.18, "b": 3.18, "gamma": 120.0}}}, "ground_state": {"method": "r²SCAN", "program": "dft", "energy_above_hull_meV_per_atom": 0, "magnetic_order": "none"}, "run_times": {"this_property": ["The learned potential PET-OMat, first guess at the structure, which DFT may not use (8 atoms): 9 s on 4 vCPUs (AMD EPYC).", "The learned potential PET-OMat, screening and relaxations of candidate slabs, 3 runs (at most 112 atoms): from 56 s (1 face) to 4.2 min (13 faces) on 16 vCPUs (AMD EPYC), summing to 6.2 min.", "r²SCAN relaxation in a fixed cell (8 atoms, 144 k-points, cell with vacuum, 5 steps): 8 s on 4 vCPUs (AMD EPYC 9R45).", "r²SCAN relaxation in a fixed cell, 2 runs (32 atoms, 36 k-points, cell with vacuum, 6 steps): 28 to 69 s each on 16 vCPUs (AMD EPYC).", "r²SCAN single point, 6 runs: from 10 s (8 atoms, 289 k-points, cell with vacuum) to 5.8 min (32 atoms, 68 k-points, cell with vacuum) on 4 vCPUs, summing to 11 min.", "r²SCAN relaxation in a fixed cell (64 atoms, 18 k-points, cell with vacuum, 7 steps): 2.4 min on 16 vCPUs (Intel Xeon).", "r²SCAN single point, 2 runs: 60 s (16 atoms, 864 k-points) and 2.5 min (64 atoms, 36 k-points, cell with vacuum) on 16 vCPUs (Intel Xeon).", "Together these used 4.4 vCPU-hours.", "These runs were for 4 cuts of its faces together."]}}